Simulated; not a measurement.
{"material": "amorphous Al₅₅Zr₂₅Ba₂₀ oxynitride with 13% N", "family": "amorphous high-κ oxides", "design": {"base": "Al", "second": "Zr", "second_percent": 25, "third": "Ba", "third_percent": 20, "fourth": null, "fourth_percent": 0, "nitrogen": 13}, "nominal_atomic_percent": {"Al": 22.62, "Ba": 8.22, "N": 7.65, "O": 51.23, "Zr": 10.28}, "method": "One cell of this glass, which learned potentials quenched from the melt and DFT then relaxed. One cell's values scatter about the glass's. Springs kept the hot anions from pairing. So fast a quench leaves more disorder than a real glass has, and the composition may really crystallise or unmix. VASP then calculated the cells in r²SCAN+rVV10 at one k-point, without spin. A cell counts as relaxed if no force is over 0.15 eV/Å. A learned potential proposes how the ions follow a strain or a field, and directions in which it slides are pinned. That can leave one cell's modulus a fifth too high. The moduli are Voigt's averages, an upper bound. Neighbours are counted within 1.32 times the cation's usual distance to its three nearest anions, and their means are over the cations. The mean bond length averages each kind of bond's median. The formation energy is from the elements' crystals and molecules, whose runs had their own cutoff and k-meshes, with no correction. The electrons' responses are plain r²SCAN's. The spectrum is of independent electrons on a finer mesh, with the empty bands raised by HSE06's shift. Tauc's line is fitted where α is 30,000 to 200,000 per cm, and no gap is given where it ends well below the cells' lowest transitions. The index is at 633 nm, from ε∞ in a finite field, with that spectrum's dispersion.", "check_against_measurements": {"summary": "Against measurements on dense films and bulk glasses of oxides and oxynitrides, this method's mean error, and its root-mean-square error in a change, were: density 1% low and 5% (45 cases); Young's modulus 18% low and 21% (29 cases); index 1% high and 3% (34 cases); dielectric constant κ 3% low and 37% (76 cases); Tauc gap 13% low and 23% (31 cases, and 1 with no value). Over amorphous materials of all sorts, they were 1% high and 2% for 50 bond lengths, and 1% high and 13% for 53 coordination numbers. No formation energy or thermal conductivity was compared.", "properties": {"density": {"bar": "met", "least_change_taken_as_resolved": "12%"}, "Young's modulus": {"bar": "missed, with an error in a change of 21% (23% among films), against a bar of 11% and 64% for predicting no change", "least_change_taken_as_resolved": "26%"}, "refractive index": {"bar": "missed, with an error in a change of 4.1% among films, against a bar of 3.5% and 19% for predicting no change", "least_change_taken_as_resolved": "7%"}, "dielectric constant κ": {"bar": "missed, with an error in a change of 37% (45% among films), against a bar of 15% and 90% for predicting no change", "least_change_taken_as_resolved": "57%"}, "Tauc gap": {"bar": "missed, with an error in a change of 23%, against a bar of 9% and 39% for predicting no change", "least_change_taken_as_resolved": "26%"}, "mean bond length": {"bar": "missed, with an error in a change of 2.7% among films, against a bar of 2% and 22% for predicting no change", "least_change_taken_as_resolved": "4%"}, "mean coordination number": {"bar": "missed, with an error in a change of 13% (15% among films), against a bar of 10% and 69% for predicting no change", "least_change_taken_as_resolved": "17%"}}}, "atoms_in_the_cell": {"Al": 24, "Ba": 9, "N": 8, "O": 53, "Zr": 10}, "density_g_per_cm3": 4.247, "youngs_modulus_gpa": 100.312, "mean_coordination": 5.349, "mean_bond_length_angstrom": 2.198, "formation_energy_ev_per_atom": -3.05, "static_dielectric_constant": 11.904, "refractive_index": 1.88, "tauc_gap_ev": 4.11, "bulk_modulus_gpa": 92.029, "shear_modulus_gpa": 38.045, "electronic_dielectric_constant": 3.426, "hse06_gap_between_levels_at_gamma_ev": 4.109, "failures": [], "structure_from_the_learned_potential": {"cubic_cell_side_angstrom": 11.414, "positions_angstrom": {"Al": [[4.857, 4.171, 0.473], [4.559, 9.079, 8.972], [6.244, 5.126, 5.217], [3.345, 10.17, 6.333], [3.966, 7.044, 5.585], [0.724, 0.192, 6.48], [9.591, 7.247, 6.758], [9.702, 9.368, 1.173], [3.282, 10.974, 1.348], [10.26, 10.961, 8.852], [4.38, 8.912, 3.38], [4.347, 5.559, 3.113], [9.437, 4.744, 4.341], [0.379, 10.716, 11.255], [6.299, 8.509, 6.151], [6.044, 10.635, 10.912], [11.133, 4.732, 6.589], [2.663, 3.303, 9.697], [2.876, 2.03, 6.975], [5.16, 1.163, 1.778], [2.847, 4.594, 6.212], [7.794, 5.119, 10.31], [11.243, 2.697, 0.282], [10.678, 5.932, 9.542]], "Ba": [[1.239, 7.993, 7.809], [0.536, 10.374, 3.502], [7.713, 3.286, 2.164], [5.594, 1.448, 5.208], [6.896, 7.391, 1.447], [2.519, 7.513, 0.685], [1.569, 3.102, 3.468], [5.111, 5.964, 8.69], [5.754, 2.063, 9.421]], "N": [[9.86, 3.059, 3.903], [10.084, 7.312, 8.518], [9.011, 8.776, 2.911], [7.002, 10.104, 5.362], [9.973, 1.315, 9.369], [10.196, 5.929, 5.592], [4.118, 8.868, 5.251], [1.414, 1.253, 7.799]], "O": [[6.519, 0.926, 2.89], [3.769, 4.811, 1.68], [5.635, 8.508, 7.776], [0.161, 7.052, 2.464], [4.395, 7.259, 2.735], [8.023, 7.974, 6.505], [4.979, 11.086, 0.816], [9.511, 5.203, 10.746], [8.825, 9.951, 8.335], [0.618, 10.522, 9.396], [3.928, 4.259, 10.406], [3.035, 9.642, 2.448], [9.448, 2.64, 0.427], [9.287, 11.25, 4.512], [7.92, 1.784, 6.378], [3.893, 7.865, 10.007], [10.134, 3.201, 6.823], [3.455, 1.043, 2.324], [3.308, 1.667, 9.802], [5.745, 6.754, 5.677], [1.622, 10.217, 5.951], [9.334, 7.847, 0.246], [3.467, 5.553, 4.648], [7.15, 0.585, 10.759], [0.944, 3.075, 10.254], [9.244, 5.757, 2.85], [5.444, 2.564, 0.816], [1.172, 4.385, 5.792], [7.441, 6.718, 9.71], [4.81, 10.718, 9.624], [10.496, 11.288, 7.014], [11.332, 4.774, 8.364], [0.452, 1.158, 5.018], [7.591, 3.974, 8.974], [2.253, 10.781, 11.324], [3.816, 0.472, 6.787], [2.936, 3.601, 7.93], [3.337, 2.929, 5.536], [6.944, 9.177, 10.829], [5.879, 4.823, 3.544], [5.978, 9.417, 2.816], [10.378, 8.593, 5.656], [3.126, 6.284, 6.958], [8.814, 10.954, 1.512], [0.066, 9.588, 1.156], [6.506, 4.893, 0.119], [5.959, 4.001, 6.592], [0.413, 6.397, 10.838], [3.115, 9.682, 8.052], [9.924, 10.308, 10.654], [0.172, 4.103, 1.322], [0.009, 0.937, 0.505], [7.933, 4.681, 5.264]], "Zr": [[9.07, 0.773, 11.267], [8.565, 8.373, 9.773], [11.275, 2.501, 8.547], [10.712, 5.875, 1.02], [10.145, 7.434, 3.816], [7.943, 3.588, 7.036], [9.863, 1.657, 5.228], [2.596, 11.326, 9.287], [8.847, 9.986, 6.238], [7.611, 10.452, 3.324]]}}, "structure_relaxed_by_dft": {"cubic_cell_side_angstrom": 11.366, "positions_angstrom": {"Al": [[4.805, 4.161, 0.465], [4.527, 9.027, 8.923], [6.205, 5.077, 5.227], [3.334, 10.129, 6.293], [3.925, 7.017, 5.573], [0.725, 0.193, 6.415], [9.598, 7.271, 6.705], [9.666, 9.319, 1.114], [3.261, 10.921, 1.351], [10.224, 10.899, 8.789], [4.395, 8.875, 3.379], [4.318, 5.514, 3.122], [9.386, 4.762, 4.322], [0.391, 10.67, 11.2], [6.247, 8.479, 6.112], [6.011, 10.592, 10.873], [11.095, 4.744, 6.554], [2.639, 3.293, 9.665], [2.87, 2.019, 6.939], [5.125, 1.169, 1.763], [2.837, 4.566, 6.192], [7.74, 5.082, 10.299], [11.199, 2.687, 0.285], [10.574, 5.882, 9.507]], "Ba": [[1.433, 7.719, 8.37], [0.487, 10.417, 3.436], [7.661, 3.282, 2.133], [5.579, 1.466, 5.177], [6.897, 7.335, 1.45], [2.504, 7.457, 0.8], [1.601, 3.109, 3.433], [5.132, 5.902, 8.64], [5.703, 2.002, 9.262]], "N": [[9.784, 3.08, 3.856], [10.022, 7.282, 8.485], [8.984, 8.747, 2.855], [6.956, 10.077, 5.311], [9.945, 1.305, 9.31], [10.184, 5.941, 5.539], [4.18, 8.835, 5.251], [1.412, 1.231, 7.759]], "O": [[6.498, 0.947, 2.856], [3.715, 4.799, 1.678], [5.652, 8.459, 7.775], [0.216, 7.013, 2.45], [4.417, 7.213, 2.757], [8.0, 7.95, 6.441], [4.944, 11.047, 0.811], [9.455, 5.151, 10.723], [8.761, 9.933, 8.292], [0.617, 10.463, 9.356], [3.889, 4.276, 10.352], [3.036, 9.581, 2.45], [9.408, 2.632, 0.408], [9.242, 11.235, 4.459], [7.887, 1.76, 6.381], [3.749, 7.815, 9.909], [10.076, 3.225, 6.783], [3.43, 1.033, 2.344], [3.29, 1.664, 9.787], [5.706, 6.699, 5.671], [1.673, 10.265, 5.78], [9.312, 7.788, 0.21], [3.402, 5.536, 4.63], [7.099, 0.596, 10.692], [0.926, 3.065, 10.213], [9.204, 5.764, 2.818], [5.384, 2.558, 0.787], [1.168, 4.303, 5.787], [7.397, 6.675, 9.685], [4.776, 10.653, 9.582], [10.456, 11.247, 6.964], [11.291, 4.773, 8.33], [0.44, 1.22, 4.991], [7.542, 3.939, 8.972], [2.249, 10.73, 11.274], [3.843, 0.48, 6.831], [2.919, 3.579, 7.903], [3.362, 2.916, 5.513], [6.887, 9.12, 10.808], [5.811, 4.711, 3.572], [5.965, 9.38, 2.761], [10.329, 8.61, 5.587], [3.121, 6.239, 6.958], [8.796, 10.906, 1.477], [0.082, 9.509, 1.114], [6.451, 4.892, 0.154], [5.929, 3.968, 6.612], [0.413, 6.384, 10.752], [3.084, 9.617, 7.988], [9.872, 10.25, 10.593], [0.176, 4.098, 1.311], [0.021, 0.931, 0.521], [7.903, 4.691, 5.275]], "Zr": [[9.021, 0.775, 11.198], [8.51, 8.343, 9.7], [11.237, 2.493, 8.487], [10.664, 5.868, 1.02], [10.142, 7.443, 3.792], [7.927, 3.573, 7.039], [9.815, 1.684, 5.185], [2.592, 11.279, 9.229], [8.796, 9.972, 6.189], [7.582, 10.427, 3.276]]}}, "run_times": ["melt and quench on the learned potential PET-MAD-S 1.6 (with VASP's single points, to correct its pressure), 6 runs (95 to 104 atoms): 3,603 to 7,290 s each on 4 vCPUs (AMD EPYC, Intel Xeon).", "r²SCAN+rVV10 relaxation in VASP, 6 runs (95 to 104 atoms): 446 to 1,384 s each on 16 vCPUs (AMD EPYC, Intel Xeon).", "r²SCAN response to a field in VASP, 4 runs (97 to 104 atoms): 1,178 to 1,923 s each on 16 vCPUs (AMD EPYC).", "r²SCAN+rVV10 force constants in VASP, 4 runs (97 to 104 atoms): 501 to 4,956 s each on 16 vCPUs (AMD EPYC).", "r²SCAN+rVV10 elastic constants in VASP, 6 runs (95 to 104 atoms): 721 to 1,207 s each on 16 vCPUs (AMD EPYC, Intel Xeon).", "HSE06 levels in VASP, 4 runs (97 to 104 atoms): 248 to 424 s each on 16 vCPUs (AMD EPYC).", "r²SCAN optical spectrum in VASP, 4 runs (97 to 104 atoms): 811 to 1,325 s each on 16 vCPUs (AMD EPYC)."]}